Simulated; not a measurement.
{"material": "amorphous SiO₂/largely crystalline HfO₂ with an oxide layer of 50% Ca and 50% Pb", "family": "dipole layers between amorphous silica and largely crystalline hafnia", "design": {"dopant": "Ca", "codopant": "Pb", "share": 50}, "added_cations_1e14_per_cm2": {"Ca": 3.63, "Pb": 3.63}, "method": "Learned potentials made this structure. NEP89 quenched the two films, and PET-MAD relaxed them, and then, with every mass set to 25 u, melted the middle of the stack at 5000 K, held it at 3200 K for 4.5 ps, cooled it to 1400 K in 9 ps and then to 100 K, and relaxed it. r²SCAN at 500 eV (PAW, Γ point, dipole correction) then relaxed it for up to 12 steps, towards 0.12 eV/Å. Atoms tagged 0 stayed where the potentials put them, and those tagged 2 moved as one body. The undoped stacks' and crystalline oxides' values were calculated beforehand in the DFT code, with the same PAW files. A threshold shift is the vacuum step of a blank, which is the same stack with a layer of HfO₂, less this stack's.", "check_against_measurements": "This method missed its check: for six elements, differences between mean shifts were 0.32 V off, where 0.25 was allowed and predicting no change gives 0.44. That supports a large change's direction, and not its size. The other quantities are unchecked. No measured shift was compared for Ca. No measured shift was compared for Pb.", "limits": "There is no silicon channel, gate metal or fixed charge, and the layer was put at the interface by hand. The potentials have no explicit long-range electrostatics. PET-MAD's energies favour large dipoles more than r²SCAN's do, so it probably exaggerates differences between layers. The slab's free faces can set its gap. The melt's height is fixed by an assumed volume for each oxide, which the added thickness mostly repeats.", "note": "This is one small glass. Its step scatters from glass to glass by 0.6 to 1.2 V, depending on the layer, so only the mean of many is a prediction. A state's shares are as the DFT code divides it among the atoms, and another division would give other shares.", "zero_of_the_shifts": "The blank only adds HfO₂ to HfO₂, which should shift nothing, yet its vacuum step lies 0.26 ± 0.05 V from that of the stack with no layer, for an unknown cause. So the zero of these shifts is unsure by about that much, and those from the blank were mostly more negative than the measured ones.", "threshold_shift_of_all_cells_V": {"mean": -0.841, "standard_error": 0.073, "cells": 128, "mean_from_the_stack_with_no_layer": -0.576}, "r2SCAN": {"vacuum_step_hafnia_less_silica_eV": -1.297, "slab_gap_eV": 3.5, "highest_filled_state_shares": {"O": 0.7, "Si": 0.03, "Hf": 0.0, "Pb": 0.26, "Ca": 0.01}, "lowest_empty_state_shares": {"O": 0.4, "Si": 0.0, "Hf": 0.6, "Pb": 0.0, "Ca": 0.0}, "threshold_shift_V": -0.287, "largest_force_left_eV_per_angstrom": 0.089, "dopants": {"Ca": {"effective_coordination_number": 5.09, "oxygen_bond_angstrom": 2.384, "share_of_its_oxygens_on_Si": 0.0, "share_of_its_oxygens_on_Hf": 0.94}, "Pb": {"effective_coordination_number": 3.13, "oxygen_bond_angstrom": 2.326, "share_of_its_oxygens_on_Si": 0.4, "share_of_its_oxygens_on_Hf": 0.5}}, "Si_O_Si_bridges": 46, "oxygens_on_one_Si": 4, "O_O_bonds": 0}, "structure_from_the_learned_potentials": {"cell_angstrom": [10.5, 10.5, 29.0], "elements": "O O Si O O O O Si O O O Si O O O Si O Si Si O O O O O O O Si O Si Si O O O Si O O Si O Si O Si O O O O Si O O Si O Si O O O O Si O O Si O O Si Si O O Si Si O Si Si O O O Hf O Hf O Hf Hf Hf Hf Hf O O O O O Hf O O O O O O O Hf O Hf O Hf O Hf O O Hf O Hf O Hf O O O Hf O O O O Hf O O O O O Hf O Hf Hf O O O Hf O Hf O O O O Hf O Hf O O O O O O O Pb O Ca Ca Pb O O Pb Ca O Pb O Ca", "tags": "0111011001111001111101001101100101010000011001100000110001111011000011011112221212222212111212112221222111221211112221221212112112111111222221211111111111111111", "positions_angstrom": [[8.967, 6.445, 8.213], [9.34, 2.351, 10.892], [0.308, 2.96, 11.347], [5.101, 6.858, 9.719], [9.405, 0.626, 8.099], [0.619, 6.76, 11.871], [9.358, 5.096, 10.403], [9.169, 3.607, 6.344], [5.308, 5.463, 5.385], [8.086, 0.744, 12.71], [10.368, 9.916, 12.688], [7.624, 7.049, 13.322], [3.778, 8.064, 12.045], [7.286, 8.563, 7.976], [1.901, 3.538, 7.626], [0.965, 0.25, 11.834], [8.673, 9.959, 10.664], [1.987, 4.328, 9.017], [9.756, 10.21, 9.434], [3.008, 9.43, 9.771], [4.008, 9.13, 7.465], [3.552, 4.779, 9.249], [6.119, 5.39, 7.817], [0.86, 5.498, 8.886], [4.905, 10.392, 11.362], [8.15, 8.582, 13.074], [3.455, 10.267, 8.461], [8.71, 5.967, 12.796], [3.549, 9.454, 11.303], [6.698, 5.622, 6.266], [3.082, 10.198, 5.303], [0.591, 0.186, 10.224], [2.336, 0.606, 7.637], [8.797, 9.83, 12.301], [7.866, 4.524, 5.918], [0.108, 4.212, 12.382], [9.377, 0.523, 6.472], [7.292, 7.122, 5.91], [1.704, 3.716, 6.023], [3.676, 7.601, 5.17], [1.979, 0.696, 6.042], [2.423, 10.229, 12.172], [6.29, 6.95, 12.352], [3.804, 6.419, 7.35], [4.608, 0.813, 8.984], [5.703, 3.707, 11.836], [6.922, 1.325, 10.302], [8.884, 2.026, 6.019], [8.414, 7.812, 8.887], [9.402, 3.874, 7.929], [4.685, 5.792, 8.541], [0.396, 0.261, 5.894], [1.38, 3.357, 10.191], [0.964, 1.809, 12.253], [2.661, 4.949, 5.46], [9.754, 5.168, 8.834], [0.123, 4.007, 5.661], [4.909, 4.152, 13.133], [7.904, 1.844, 11.495], [6.18, 4.899, 10.809], [7.644, 7.309, 10.237], [7.172, 8.71, 6.342], [9.992, 5.674, 11.823], [4.826, 2.587, 11.004], [8.358, 9.813, 5.973], [4.127, 9.036, 5.849], [3.829, 6.07, 5.767], [2.122, 2.226, 5.466], [6.312, 6.524, 10.771], [5.304, 1.157, 10.402], [5.762, 9.239, 5.676], [9.785, 8.678, 8.913], [3.028, 1.889, 19.511], [3.914, 10.408, 16.921], [2.951, 9.195, 15.695], [3.818, 9.538, 22.296], [0.316, 5.657, 23.775], [2.065, 1.702, 23.399], [0.161, 5.463, 17.566], [7.313, 4.294, 22.306], [5.554, 5.577, 19.555], [2.066, 6.954, 23.404], [9.056, 5.704, 21.824], [7.318, 8.102, 23.83], [9.053, 0.454, 21.812], [0.315, 8.1, 23.826], [3.765, 9.722, 20.235], [0.315, 4.291, 22.301], [7.446, 9.47, 20.159], [6.955, 3.602, 15.834], [4.886, 8.592, 17.433], [5.568, 8.424, 22.015], [0.227, 2.064, 15.278], [2.064, 5.703, 21.82], [4.189, 7.125, 19.726], [8.784, 7.411, 19.59], [7.313, 2.849, 23.828], [7.315, 9.54, 22.296], [9.062, 3.178, 22.012], [8.941, 3.213, 19.655], [9.064, 8.424, 22.012], [0.314, 9.539, 22.297], [7.31, 0.407, 23.77], [0.125, 1.523, 19.42], [7.542, 5.428, 16.422], [0.284, 9.597, 20.259], [9.061, 1.703, 23.398], [5.564, 3.177, 22.014], [2.101, 7.241, 19.85], [5.567, 5.706, 21.822], [5.458, 0.298, 18.423], [4.944, 1.213, 15.897], [1.955, 0.156, 19.583], [9.476, 5.083, 15.863], [3.817, 0.404, 23.769], [2.067, 3.174, 22.009], [0.316, 2.847, 23.821], [9.088, 0.037, 19.326], [5.562, 0.454, 21.81], [3.816, 8.099, 23.826], [7.754, 1.642, 19.4], [2.066, 8.424, 22.012], [7.23, 4.268, 20.153], [5.567, 6.953, 23.408], [3.686, 6.567, 14.599], [0.28, 1.918, 17.164], [5.563, 1.7, 23.399], [2.283, 5.645, 18.664], [0.296, 4.08, 20.201], [0.307, 0.407, 23.768], [5.462, 8.877, 19.31], [2.088, 8.726, 18.561], [2.155, 3.691, 19.447], [5.781, 5.379, 17.603], [9.227, 0.573, 17.322], [9.291, 3.349, 17.771], [7.312, 5.657, 23.786], [9.064, 6.954, 23.408], [3.812, 2.846, 23.828], [3.816, 4.291, 22.303], [2.062, 0.452, 21.816], [4.037, 4.231, 20.173], [3.815, 5.656, 23.778], [8.661, 5.999, 18.112], [9.212, 8.749, 18.295], [0.174, 6.705, 19.554], [1.39, 3.629, 17.587], [4.679, 3.546, 15.3], [7.138, 3.037, 12.261], [5.332, 1.86, 19.994], [0.706, 9.032, 16.679], [2.828, 6.007, 12.593], [6.754, 7.176, 19.587], [7.222, 6.71, 14.852], [9.205, 3.34, 14.384], [7.063, 1.47, 16.975], [1.922, 0.575, 17.497], [4.661, 8.474, 14.218], [0.977, 6.864, 16.577], [3.284, 6.991, 16.761]]}, "structure_after_r2SCAN": {"cell_angstrom": [10.5, 10.5, 29.0], "elements": "O O Si O O O O Si O O O Si O O O Si O Si Si O O O O O O O Si O Si Si O O O Si O O Si O Si O Si O O O O Si O O Si O Si O O O O Si O O Si O O Si Si O O Si Si O Si Si O O O Hf O Hf O Hf Hf Hf Hf Hf O O O O O Hf O O O O O O O Hf O Hf O Hf O Hf O O Hf O Hf O Hf O O O Hf O O O O Hf O O O O O Hf O Hf Hf O O O Hf O Hf O O O O Hf O Hf O O O O O O O Pb O Ca Ca Pb O O Pb Ca O Pb O Ca", "tags": "0111011001111001111101001101100101010000011001100000110001111011000011011112221212222212111212112221222111221211112221221212112112111111222221211111111111111111", "positions_angstrom": [[8.967, 6.445, 8.213], [9.304, 2.465, 10.907], [0.273, 3.058, 11.379], [5.071, 6.914, 9.677], [9.405, 0.626, 8.099], [0.549, 6.888, 11.799], [9.33, 5.135, 10.395], [9.169, 3.607, 6.344], [5.308, 5.463, 5.385], [8.07, 0.849, 12.682], [10.34, 9.998, 12.672], [7.545, 7.191, 13.257], [3.739, 8.159, 12.056], [7.286, 8.563, 7.976], [1.901, 3.538, 7.626], [0.938, 0.342, 11.825], [8.646, 10.026, 10.641], [1.987, 4.332, 9.022], [9.751, 10.227, 9.433], [2.982, 9.458, 9.772], [4.008, 9.13, 7.465], [3.554, 4.782, 9.247], [6.119, 5.39, 7.817], [0.86, 5.498, 8.886], [4.882, 10.46, 11.369], [8.094, 8.712, 13.044], [3.455, 10.267, 8.461], [8.652, 6.106, 12.759], [3.522, 9.535, 11.297], [6.698, 5.622, 6.266], [3.082, 10.198, 5.303], [0.568, 0.248, 10.221], [2.336, 0.606, 7.637], [8.772, 9.938, 12.272], [7.866, 4.524, 5.918], [0.069, 4.335, 12.388], [9.377, 0.523, 6.472], [7.292, 7.122, 5.91], [1.704, 3.716, 6.023], [3.676, 7.601, 5.17], [1.979, 0.696, 6.042], [2.405, 10.338, 12.151], [6.226, 7.054, 12.29], [3.804, 6.419, 7.35], [4.608, 0.813, 8.984], [5.637, 3.792, 11.787], [6.9, 1.398, 10.291], [8.884, 2.026, 6.019], [8.414, 7.812, 8.887], [9.402, 3.874, 7.929], [4.685, 5.792, 8.541], [0.396, 0.261, 5.894], [1.368, 3.399, 10.22], [0.908, 1.89, 12.275], [2.661, 4.949, 5.46], [9.754, 5.168, 8.834], [0.123, 4.007, 5.661], [4.834, 4.325, 13.044], [7.867, 1.95, 11.481], [6.149, 4.959, 10.751], [7.633, 7.334, 10.228], [7.172, 8.71, 6.342], [9.946, 5.784, 11.789], [4.785, 2.645, 10.973], [8.358, 9.813, 5.973], [4.127, 9.036, 5.849], [3.829, 6.07, 5.767], [2.122, 2.226, 5.466], [6.274, 6.584, 10.731], [5.286, 1.21, 10.395], [5.762, 9.239, 5.676], [9.781, 8.684, 8.939], [2.812, 2.505, 19.394], [3.707, 10.902, 16.778], [2.794, 9.633, 15.577], [3.592, 10.192, 22.182], [0.091, 6.311, 23.662], [1.839, 2.356, 23.285], [-0.02, 6.034, 17.512], [7.088, 4.948, 22.192], [5.341, 6.184, 19.45], [1.84, 7.608, 23.29], [8.83, 6.359, 21.71], [7.092, 8.756, 23.716], [8.828, 1.108, 21.698], [0.09, 8.754, 23.712], [3.53, 10.317, 20.128], [0.09, 4.945, 22.187], [7.217, 10.099, 20.053], [6.764, 3.984, 15.867], [4.723, 9.128, 17.337], [5.343, 9.078, 21.901], [0.076, 2.59, 15.196], [1.839, 6.358, 21.706], [3.966, 7.72, 19.6], [8.574, 7.99, 19.508], [7.088, 3.503, 23.714], [7.09, 10.194, 22.182], [8.836, 3.832, 21.898], [8.71, 3.819, 19.56], [8.839, 9.078, 21.898], [0.089, 10.193, 22.183], [7.084, 1.061, 23.656], [-0.075, 2.113, 19.319], [7.398, 5.802, 16.421], [0.086, 10.197, 20.149], [8.836, 2.358, 23.284], [5.338, 3.832, 21.9], [1.882, 7.884, 19.77], [5.341, 6.36, 21.708], [5.202, 0.878, 18.319], [4.756, 1.659, 15.734], [1.752, 0.765, 19.455], [9.32, 5.569, 15.788], [3.591, 1.058, 23.655], [1.842, 3.829, 21.895], [0.09, 3.502, 23.707], [8.878, 0.629, 19.222], [5.337, 1.109, 21.696], [3.59, 8.753, 23.712], [7.54, 2.238, 19.285], [1.84, 9.079, 21.898], [6.999, 4.878, 20.049], [5.342, 7.607, 23.294], [3.557, 6.848, 14.645], [0.096, 2.5, 17.08], [5.338, 2.354, 23.285], [2.04, 6.252, 18.591], [0.062, 4.707, 20.081], [0.082, 1.061, 23.655], [5.246, 9.467, 19.218], [1.887, 9.33, 18.434], [1.939, 4.301, 19.371], [5.591, 5.906, 17.524], [9.042, 1.154, 17.235], [9.1, 3.938, 17.691], [7.087, 6.312, 23.672], [8.839, 7.609, 23.294], [3.587, 3.501, 23.714], [3.59, 4.945, 22.189], [1.837, 1.106, 21.702], [3.818, 4.854, 20.069], [3.59, 6.311, 23.664], [8.481, 6.538, 18.069], [8.979, 9.331, 18.212], [-0.026, 7.34, 19.491], [1.197, 4.207, 17.509], [4.519, 3.977, 15.239], [7.059, 3.12, 12.241], [5.125, 2.503, 19.864], [0.495, 9.59, 16.542], [2.735, 6.181, 12.645], [6.538, 7.778, 19.484], [7.066, 6.944, 14.777], [8.977, 3.781, 14.344], [6.828, 1.886, 16.886], [1.737, 1.151, 17.363], [4.573, 8.718, 14.217], [0.751, 7.435, 16.505], [3.07, 7.496, 16.744]]}, "run_times": ["melt and quench of 2 cells with the learned potential PET-MAD, 64 runs (160 atoms): 2,418 to 5,605 s each on 4 vCPUs (AMD EPYC, Intel Xeon).", "r²SCAN relaxation, 128 runs (160 atoms): 101 to 1,026 s each on 16 vCPUs (AMD EPYC, Intel Xeon).", "HSE06 single point, 4 runs (160 atoms): 413 to 654 s each on 16 vCPUs (AMD EPYC)."]}